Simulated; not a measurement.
{"formula": "YS", "space_group": "Fm-3m", "property": "the elastic constants, and the bulk, shear and Young's moduli", "method": {"name": "small strains, starting from the crystal as relaxed in LAK", "program": "VASP 6.6.1", "run_in": "LAK", "as_run": ["VASP strained the relaxed crystal, in LAK."], "in_general": "The cell is strained slightly along each independent direction, its atoms are relaxed, and the elastic constants are read from the stresses, in the ground state's own method and magnetic order. The moduli are Hill's means for a dense polycrystal at 0 K. They say how a perfect crystal gives at first, and nothing of when it yields or breaks. Our DFT code, VASP or ABINIT gives the forces and stresses, and our own scripts fit the constants to them. Outside our DFT code they also relax the atoms, and they correct VASP's stress for its cutoff."}, "notes": ["VASP strained the relaxed crystal, in LAK."], "caution": "Some of these results are doubtful; see the notes after them.", "structure": {"cell": {"a": 5.588}, "sites": [["Y", "4a", 0, 0, 0], ["S", "4b", 0.5, 0.5, 0.5]], "relaxed_in": "LAK", "starting_structure": "a measured one from the Crystallography Open Database"}, "values": {"bulk_modulus_in_GPa": 95, "shear_modulus_in_GPa": 45, "Young's_modulus_in_GPa": 117}, "notes_on_the_results": {"notes": ["Elastic constants in GPa (atoms relaxed under strains of about 2%): C₁₁ = 228, C₁₂ = 29.2, C₄₄ = 25.0.", "A polycrystal, by Hill's mean: bulk modulus 95.5 GPa, shear modulus 45.2 GPa, Young's modulus 117 GPa, Poisson's ratio 0.30. The crystal is so anisotropic that the mean is only a rough guide, since Reuss's and Voigt's bounds put the shear modulus between 35.7 and 54.8 GPa."]}, "run_times": {"this_calculation": ["The learned potential PET-OMat, finite-difference Hessian to precondition DFT's relaxation, 2 runs (2 atoms): 1 s each on 4 vCPUs (AMD EPYC).", "VASP, LAK relaxation in a fixed cell for the elastic constants, 2 runs (2 atoms, 21×21×21 k-mesh, 1 step): 2.6 to 3.3 min each on 16 vCPUs (AMD EPYC).", "Together these used 96 vCPU-minutes."]}}